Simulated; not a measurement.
{"formula": "YMgAl", "space_group": "P-62m", "property": "Bader charges", "method": {"name": "r²SCAN, with Bader's analysis of the density", "program": "our DFT code", "known_error": "In our tests on over 100 crystals, our DFT code's and VASP's mean charges of an element differed by 0.01 e in the median, and by about 0.3 e at most, in perchlorates, where our DFT code's match a calculation with all the electrons."}, "notes": ["Sites are numbered by element in the order of the structure's list, and are given only where an element's atoms differ by 0.05 e or more.", "A Bader charge is not an oxidation state: in a salt it's usually smaller, and in an alloy it also counts how the atoms share the space.", "Our own script averages the atoms' charges, and gives any maximum of the density on a bond between two like atoms of a non-metal or metalloid to those atoms.", "Electrons between the atoms, as in an electride, count as an atom's unless the density has a maximum there."], "caution": "The crystal's structure or ground state is in some doubt; see the notes after the results.", "structure": {"cell": {"a": 7.362, "c": 4.551}, "sites": [["Y", "3f", 0.4333, 0, 0], ["Mg", "3g", 0.7591, 0, 0.5], ["Al", "1a", 0, 0, 0], ["Al", "2d", "1/3", "2/3", 0.5]], "relaxed_in": "r²SCAN", "starting_structure": "a calculated one from the Materials Project"}, "values": {"mean_charges_e": {"Y": 1.46, "Mg": 1.34, "Al": -2.8}, "charges_of_unlike_sites_e": {"Al1": -3.09, "Al2": -2.65}, "mean_basin_volumes_Å3": {"Y": 18.9, "Mg": 8.4, "Al": 43.9}}, "ground_state": {"method": "r²SCAN", "program": "our DFT code", "energy_above_hull_meV_per_atom": 0, "magnetic_order": "none"}, "notes_on_the_results": {"notes": ["The remaining notes are on the crystal's structure and ground state.", "Learned potentials relaxed some other structures of this formula and put them higher, and DFT didn't calculate them, so one may still be lower."]}, "run_times": {"this_property": ["Our DFT code, r²SCAN single point with Bader charges (9 atoms, 539 k-points): 23 s on 4 vCPUs (AMD EPYC)."]}}